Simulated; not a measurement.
{"series": "Core levels after adsorption of OH on TiN(111)", "what_changes": "how the surface is ended", "about": "These values are gathered from the members' own records, and the series may have further members that aren't given here. A pair of members is compared in the methods that have both. The methods disagree on it if two put it in opposite orders, each by more than any stated margin, and it's otherwise too close to tell if one is within that margin. Signs are counted likewise. A percentage is null where the mean size is within the margin. Agreement between methods doesn't show that they're right.", "quantities": [{"quantity": "O 1s binding energy from the Fermi level, in eV", "methods_and_checks": ["Plane-wave PAW DFT in VASP 6.6.1, as the difference of total energies with and without a core hole, corrected on a surface for the hole's periodic images. Each functional takes the same structure, which r²SCAN+rVV10 in our DFT code relaxed, mostly from a learned potential's proposal. Each element's binding energies are tied to one measured line, so the functionals' agreement on their size shows little, and it's their changes between members that test them. The runs have a frozen core, and on our test molecules r²SCAN's 2p shifts of Al, Si, P and S were on average 6 to 7% larger than all-electron PySCF's, by up to 0.6 eV, and some metals' were off by as large a share or more. A small shift whose initial- and final-state parts nearly cancel can be off by a larger one. A member with unlike atoms of an element gives the sort that its note names. Unless the quantity names an element, that atom can be of another element from one member to the next, as the one that binds comes first. Outside metals each face has its own zero, its vacuum level, so a change of binding energy between faces includes that of their potentials, and spectra wouldn't show it as it stands. Members can differ in their site and coverage, and their own records have the known errors."], "members": [{"member": "TiN(111), with a full layer of NH in the places of the next N", "note": "1s of O in OH, bonded to H, and to Ti of the surface; its sort is unchecked against measurements", "r²SCAN": 532.46, "RPBE": 532.2, "PBEsol": 532.34}, {"member": "TiN(111), with a full layer of O in the places of the next N, and H on one O in three", "note": "1s of O in OH, bonded to H, and to Ti of the surface; its sort is unchecked against measurements", "r²SCAN": 532.43, "RPBE": 532.24, "PBEsol": 532.33}], "agreement": {"margin": 0.1, "all methods": {"on_each_member's_sign": {"agree": 2, "disagree": 0}, "on_each_pair's_order": {"agree": 0, "disagree": 0, "too_close_to_tell": 1}}, "RPBE against r²SCAN": {"on_each_member's_sign": {"agree": 2, "disagree": 0}, "on_each_pair's_order": {"agree": 0, "disagree": 0, "too_close_to_tell": 1}, "mean_difference": -0.225, "mean_absolute_difference_as_percent_of_the_mean_size": 0.0, "mean_absolute_difference_in_changes_between_members_as_percent_of_their_mean_size": null}, "PBEsol against r²SCAN": {"on_each_member's_sign": {"agree": 2, "disagree": 0}, "on_each_pair's_order": {"agree": 0, "disagree": 0, "too_close_to_tell": 1}, "mean_difference": -0.11, "mean_absolute_difference_as_percent_of_the_mean_size": 0.0, "mean_absolute_difference_in_changes_between_members_as_percent_of_their_mean_size": null}}}, {"quantity": "shift from the substrate's own line, of a surface atom that the species has changed, in eV", "methods_and_checks": ["Plane-wave PAW DFT in VASP 6.6.1, as the difference of total energies with and without a core hole, corrected on a surface for the hole's periodic images. Each functional takes the same structure, which r²SCAN+rVV10 in our DFT code relaxed, mostly from a learned potential's proposal. Each element's binding energies are tied to one measured line, so the functionals' agreement on their size shows little, and it's their changes between members that test them. The runs have a frozen core, and on our test molecules r²SCAN's 2p shifts of Al, Si, P and S were on average 6 to 7% larger than all-electron PySCF's, by up to 0.6 eV, and some metals' were off by as large a share or more. A small shift whose initial- and final-state parts nearly cancel can be off by a larger one. A member with unlike atoms of an element gives the sort that its note names. Unless the quantity names an element, that atom can be of another element from one member to the next, as the one that binds comes first. Outside metals each face has its own zero, its vacuum level, so a change of binding energy between faces includes that of their potentials, and spectra wouldn't show it as it stands. Members can differ in their site and coverage, and their own records have the known errors."], "members": [{"member": "TiN(111), with a full layer of NH in the places of the next N", "note": "2p3/2 of surface Ti bonded to 3 N, and to O of the species; its sort is unchecked against measurements", "r²SCAN": 1.08, "RPBE": 0.92, "PBEsol": 0.86}, {"member": "TiN(111), with a full layer of O in the places of the next N, and H on one O in three", "note": "2p3/2 of surface Ti bonded to 3 O, and to O of the species; its sort is unchecked against measurements", "r²SCAN": 1.26, "RPBE": 1.15, "PBEsol": 1.13}], "agreement": {"margin": 0.1, "all methods": {"on_each_member's_sign": {"agree": 2, "disagree": 0}, "on_each_pair's_order": {"agree": 1, "disagree": 0}}, "RPBE against r²SCAN": {"on_each_member's_sign": {"agree": 2, "disagree": 0}, "on_each_pair's_order": {"agree": 1, "disagree": 0}, "mean_difference": -0.135, "mean_absolute_difference_as_percent_of_the_mean_size": 11.5, "mean_absolute_difference_in_changes_between_members_as_percent_of_their_mean_size": 27.8}, "PBEsol against r²SCAN": {"on_each_member's_sign": {"agree": 2, "disagree": 0}, "on_each_pair's_order": {"agree": 1, "disagree": 0}, "mean_difference": -0.175, "mean_absolute_difference_as_percent_of_the_mean_size": 15.0, "mean_absolute_difference_in_changes_between_members_as_percent_of_their_mean_size": 50.0}}}]}